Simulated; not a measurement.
{"formula": "TlFeBr4", "space_group": "Pnna", "property": "magnetic ordering temperature, exchange couplings and magnons", "method": {"name": "r²SCAN+U+rVV10 (U = 2.5 eV on Fe) fit to collinear orders' energies, with a classical Monte Carlo", "program": "The DFT code and UppASD 6.0.2", "known_error": "On oxides and fluorides with a U it was mostly too low, and came within a quarter of the measured ordering temperature for 7 of 9 in our first test but only 1 of 11 in a second, where it gave 0.1 to 2 times the measured one, and it was far too high for a ferromagnetic iodide."}, "notes": ["These values belong to the calculated collinear order, which may well not be the real one, and another order would have others.", "The couplings are from the energies of collinear orders, with the relaxed crystal held. 15 runs were made, in cells of up to 48 atoms. The k-meshes have 8 to 27 points.", "The Curie–Weiss temperature is much rougher than an ordering temperature, and can have the wrong sign where couplings compete.", "A coupling's neighbours are the number of such pairs that an atom of its first site has, on average.", "With the same couplings, quantum spins S would have mean-field and Curie–Weiss temperatures (S + 1)/S times as large as these classical ones.", "With a U the couplings and magnons may still be too strong. Classical spins order too low, which can hide that in the temperature.", "The values leave out spin–orbit coupling.", "The remaining notes are on the crystal's structure and ground state.", "In our tests on five chlorides and bromides, the gap in r²SCAN with a U was up to 1.5 eV too narrow.", "r²SCAN+U+rVV10 can choose the wrong magnetic order, or give one to a crystal that really has none."], "caution": "Some of these results are doubtful; see the notes after them.", "structure": {"cell": {"a": 7.732, "b": 10.047, "c": 10.108}, "sites": [["Tl", "4d", 0.1695, 0.25, 0.25], ["Fe", "4c", 0.25, 0, 0.6819], ["Br", "8e", 0.0097, 0.0485, 0.8176], ["Br", "8e", 0.1644, 0.6819, 0.9497]], "relaxed_in": "r²SCAN+U+rVV10 (U = 2.5 eV on Fe)", "starting_structure": "a measured one from the Crystallography Open Database"}, "values": {"neel_temperature_K": 18, "mean_field_temperature_K": 26, "curie_weiss_temperature_K": -48, "model_keeps_the_order": true, "magnon_bandwidth_meV": 3.8, "mean_spins_with_what_they_induce_μB": {"Fe": 5.0}, "chief_couplings": [{"pair": "Fe–Fe", "distance_Å": 5.21, "neighbours": 2, "spins": "opposed", "J_meV": -0.26}, {"pair": "Fe–Fe", "distance_Å": 5.34, "neighbours": 2, "spins": "parallel", "J_meV": -0.26}, {"pair": "Fe–Fe", "distance_Å": 7.5, "neighbours": 2, "spins": "parallel", "J_meV": -0.96}, {"pair": "Fe–Fe", "distance_Å": 7.73, "neighbours": 2, "spins": "parallel", "J_meV": -0.19}, {"pair": "Fe–Fe", "distance_Å": 8.11, "neighbours": 4, "spins": "opposed", "J_meV": -1.44}, {"pair": "Fe–Fe", "distance_Å": 8.11, "neighbours": 4, "spins": "opposed", "J_meV": -0.25}, {"pair": "Fe–Fe", "distance_Å": 9.32, "neighbours": 4, "spins": "opposed", "J_meV": -0.58}]}, "ground_state": {"method": "r²SCAN+U+rVV10", "program": "dft", "energy_above_hull_meV_per_atom": 6, "magnetic_order": "antiferromagnetic"}, "notes_on_the_results": {"notes": ["They are fitted to E = −Σ J e·e over pairs of unit vectors, so a positive J favours parallel spins. There are 7 couplings, out to 9.3 Å, which take in those of longer bonds. The fit misses the energies by 0.09 meV per spin, where those energies span 9.7 meV per spin.", "All of one atom's couplings add up to: Fe +6.76 meV. In such a sum each counts as positive where it favours this order. In the model, parallel spins lie 9.6 meV per spin above this order, with the structure held.", "This order isn't quite stable in the model, but cooling it in UppASD finds nothing that is lower by a thousandth of its energy.", "In one direction its order has next to no stiffness, since its layers or chains are hardly coupled or since couplings cancel, and a lone layer or chain of such spins never quite orders. So the Monte Carlo's figure is only an estimate: the temperature at which the order spreads across the finite sample that was simulated, or across one of its layers. Whether and where the real crystal orders would depend on its anisotropy and on quantum fluctuations, which are left out.", "The magnons are from linear spin-wave theory without anisotropy, and long waves travel at 2.9 km/s in the fastest direction. The long waves' speed in the slowest direction couldn't be settled. But the long waves depend too much on distant couplings for that to be given as a value."]}, "run_times": {"this_property": ["r²SCAN+U+rVV10 single point, 15 runs (spin-polarised): from 14 s (24 atoms, 3×3×3 k-mesh) to 33 s (48 atoms, 8 k-points) on 16 vCPUs (AMD EPYC), summing to 6.1 min.", "UppASD, classical Heisenberg Monte Carlo temperature scan with the model's ground state and spin waves (4 spins and 40 couplings per cell, supercells of some thousands of spins): 29 s on 16 vCPUs (Intel Xeon).", "Together these used 1.8 vCPU-hours."]}}